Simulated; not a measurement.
{"formula": "BaNiFeF7", "space_group": "Cc", "property": "relaxed structure and formation energy", "method": {"name": "r²SCAN+U (U = 2.4 eV on Ni and 2.5 eV on Fe)", "program": "dft", "known_error": "On oxides and halides with a U in our tests, it missed measured formation enthalpies by 0.03 eV per atom and volumes by 1% on average. Its competing phases and elements may have used any of our builds. Put on one zero, their energies agreed within 0.13 meV per atom in nine of ten, but about one magnetic run in fifty ended in another state."}, "notes": ["A learned potential took the relaxation's first steps, and DFT finished it. No distortion of lower symmetry was looked for, except any that an order of spins or orbitals brings, so the crystal may be unstable against one.", "The hull is built from a list of measured and predicted phases of these elements, in the same method. Most of those were relaxed by a learned potential and then loosely by DFT, which in a few left the potential's cell as it was.", "The energies of the metals with a U, and of O₂, F₂ and Cl₂, each have a shift that is fitted to measured formation enthalpies.", "In our tests on fluorides of Cr and Co, the method favoured the metal's higher valence by about 0.2 eV per metal atom, which bears on the energy above the hull.", "A label such as F1 counts that element's sites, in the structure's order.", "The formation energy is relative to bcc Ba, Ni's fitted energy, Fe's fitted energy and F₂'s fitted energy.", "Our list of phases has no other structure of this formula, so none was compared.", "Its gap is called direct or indirect in the zone of the magnetic cell, which is twice as large as the crystal's primitive cell and folds its bands.", "In our tests on five chlorides and bromides, the gap in r²SCAN with a U was up to 1.5 eV too narrow. We have tested no fluoride, whose gap may be several eV too narrow.", "r²SCAN+U can choose the wrong magnetic order, or give one to a crystal that really has none."], "values": {"formation_energy_eV_per_atom": -3.032, "energy_above_hull_meV_per_atom": 12, "band_gap_eV": 2.63, "gap_is_direct": true, "least_direct_gap_eV": 2.63, "density_g_per_cm3": 4.87, "volume_Å3_per_atom": 13.12, "magnetic_order": "antiferromagnetic", "kind_of_order_is_decided_in_this_method": true, "net_moment_μB_per_formula_unit": 0.0, "dimensions_of_bonding": 3, "is_polar": true, "nearest_neighbours_Å": {"Fe–F": 1.88, "Ni–F": 1.93, "Ba–F": 2.61}, "neighbours": {"Ba": "12 F at 2.61 to 3.08 Å [BaF₁₂ anticuboctahedron]", "Ni": "6 F at 1.93 to 2.12 Å [NiF₆ octahedron, angles 77 to 100°]", "Fe": "6 F at 1.88 to 1.98 Å [FeF₆ octahedron, angles 84 to 96°]", "F1, F4 and F5": "1 Fe at 1.94 to 1.96 Å, 1 Ni at 2.04 to 2.12 Å (Fe–F–Ni 100 to 131°) and 2 Ba at 2.88 to 3.08 Å", "F2": "2 Ni at 1.96 and 1.97 Å (122° apart) and 1 Ba at 2.93 Å", "F3": "1 Fe at 1.88 Å and 2 Ba at 2.68 and 2.76 Å", "F6": "2 Fe at 1.95 and 1.98 Å (131° apart) and 1 Ba at 3.06 Å", "F7": "1 Ni at 1.93 Å and 2 Ba at 2.61 and 2.62 Å"}, "shortest_distances_of_other_pairs_Å": {"Ni–Fe": 3.11, "Ni–Ni": 3.45, "Fe–Fe": 3.57, "Ba–Fe": 3.74, "Ba–Ni": 3.78}, "lowest_mixture_of_other_formulas": [{"formula": "BaFeF5", "space_group": "P2_1/c", "share_of_atoms": 0.7, "formation_energy_eV_per_atom": -3.359, "structure_is_from": "the Materials Project"}, {"formula": "NiF2", "space_group": "P4_2/mnm", "share_of_atoms": 0.3, "formation_energy_eV_per_atom": -2.309, "structure_is_from": "the Materials Project"}], "energy_above_that_mixture_meV_per_atom": 12}, "structure": {"cell": {"a": 10.822, "b": 9.839, "c": 5.569, "beta": 117.77}, "sites": [["Ba", "4a", 0, 0.1808, 0], ["Ni", "4a", 0.1925, 0.3968, 0.6271], ["Fe", "4a", 0.3164, 0.1139, 0.8651], ["F", "4a", 0.0018, 0.3085, 0.507], ["F", "4a", 0.1271, 0.4415, 0.2412], ["F", "4a", 0.139, 0.0415, 0.7683], ["F", "4a", 0.2581, 0.2796, 0.9809], ["F", "4a", 0.2576, 0.2119, 0.5267], ["F", "4a", 0.3745, 0.0461, 0.2374], ["F", "4a", 0.3807, 0.4586, 0.7348]], "relaxed_in": "r²SCAN+U (U = 2.4 eV on Ni and 2.5 eV on Fe)", "before_relaxation": {"source": "a calculated one from the Open Quantum Materials Database", "space_group": "Cc", "cell": {"a": 10.534, "b": 9.685, "c": 5.456, "beta": 118.31}, "sites": [["Ba", "4a", 0, 0.1872, 0], ["Ni", "4a", 0.193, 0.3936, 0.6315], ["Fe", "4a", 0.3142, 0.114, 0.8626], ["F", "4a", 0.0031, 0.2983, 0.5059], ["F", "4a", 0.1261, 0.4432, 0.2416], ["F", "4a", 0.1334, 0.0407, 0.7675], ["F", "4a", 0.2544, 0.2836, 0.9903], ["F", "4a", 0.2546, 0.2103, 0.5105], ["F", "4a", 0.3823, 0.0501, 0.2537], ["F", "4a", 0.3831, 0.4572, 0.7447]]}}, "notes_on_the_results": {"notes": ["Through its 12 F, Ba shares faces with 1 Ni and 1 Fe, edges with 4 Ba, 2 Ni and 2 Fe, and corners with 2 Ba, 3 Ni and 3 Fe. Through its 6 F, Ni shares a face with 1 Ba, edges with 2 Ba and 1 Fe, and corners with 3 Ba, 2 Ni (Ni–F–Ni 122°) and 1 Fe. Through its 6 F, Fe shares a face with 1 Ba, edges with 2 Ba and 1 Ni, and corners with 3 Ba, 1 Ni and 2 Fe (Fe–F–Fe 131°).", "The relaxed crystal is itself among the listed phases, one from OQMD.", "Occupations of the d shells' natural orbitals, out of 1 for each spin, with U = 2.5 eV on Fe and 2.4 eV on Ni: Ni, majority 1.00 × 4, 0.99 and minority 1.00 × 3, 0.11, 0.09; Fe, majority 1.00, 0.99 × 4 and minority 0.22, 0.19, 0.09, 0.08, 0.07."]}, "run_times": {"relaxation_and_ground_state": ["The learned potential PET-OMat, first guess at the structure, which DFT may not use (20 atoms): 11 s on 4 vCPUs (AMD EPYC).", "r²SCAN+U single point, 6 runs (20 atoms, spin-polarised): from 25 s (40 k-points, light settings) to 44 s (36 k-points) on 4 vCPUs (AMD EPYC), summing to 3.2 min.", "r²SCAN+U single point, 11 runs (spin-polarised): from 11 s (20 atoms, 36 k-points, light settings) to 79 s (40 atoms, 84 k-points) on 16 vCPUs (AMD EPYC), summing to 4.8 min.", "r²SCAN+U relaxation, 3 runs (spin-polarised): from 24 s (20 atoms, 36 k-points, 5 steps) to 48 s (40 atoms, 20 k-points, 5 steps) on 16 vCPUs (AMD EPYC), summing to 1.7 min.", "r²SCAN+U single point (20 atoms, 36 k-points, light settings): 39 s on 4 vCPUs (AMD EPYC).", "r²SCAN+U single point with band energies, 2 runs (40 atoms, 84 k-points, spin-polarised): 1.9 min (bands at 25 k-points) and 3.3 min (bands at 75 k-points) on 16 vCPUs (AMD EPYC).", "Together these used 3.4 vCPU-hours."]}}